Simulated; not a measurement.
{"formula": "Ag0.492Al0.508", "space_group": "Fm-3m", "property": "random alloy", "of": {"alloy": "Ag1-xAlx", "x": 0.508}, "method": {"name": "r²SCAN on a special quasirandom cell of 63 atoms, at 0 K and without the entropy of mixing", "program": "The DFT code, and icet 4.0 for the arrangement", "known_error": "In our tests on six alloys of two metals, the mixing energy missed the measured or fitted one by 17 meV per atom on average, and by 48 in Cu–Au."}, "notes": ["Neither end member was found to have moments, and the cell was calculated without spin.", "The distances are means over each shared site's 12 nearest atoms.", "The formation energy is relative to fcc Al and fcc Ag.", "Our list of phases has no other structure of this formula, so none was compared."], "values": {"mixing_energy_meV_per_atom": -1.1, "interaction_parameter_eV_per_shared_site": -0.004, "formation_energy_eV_per_atom": 0.0, "density_g_per_cm3": 6.75, "volume_Å3_per_atom": 16.43, "volume_above_vegards_law_percent": -0.9, "mean_nearest_neighbour_distances_Å": {"Ag–Ag": 2.91, "Ag–Al": 2.82, "Al–Al": 2.86}}, "structure": {"cell": {"a": 4.036}, "sites": [[{"Ag": 0.492, "Al": 0.508}, "4a", 0, 0, 0]], "relaxed_in": "r²SCAN", "starting_structure": "one between the relaxed Ag and Al, both begun in the structure of Ag, which is a measured one from the Crystallography Open Database"}, "ground_state": {"method": "r²SCAN", "program": "dft", "energy_above_hull_meV_per_atom": 42}, "notes_on_the_results": {"notes": ["Among measured and predicted phases the hull is of Ag3Al (R3) and Al in its lowest form, and lies 43 meV per atom below the end members in this structure, from which the mixing energy is taken.", "The mixing energy takes the end members on their usual meshes, and would be 0.0 meV per atom with them on the cell's own k-points. In our tests on small cells of metals, the k-points left errors of up to 4 meV per atom in the mixing energy.", "The structure is the supercell's average, in Ag's symmetry, and the atoms lie up to 0.16 Å from its sites. A learned potential took the relaxation's first steps, and DFT finished it."]}, "run_times": {"this_property": ["r²SCAN single point, 7 runs (1 atom): from 1 s (8×8×8 k-mesh, spin-polarised) to 27 s (7,560 k-points) on 4 vCPUs, summing to 48 s.", "r²SCAN single point (63 atoms, 120 k-points): 5.7 min on 16 vCPUs (AMD EPYC).", "r²SCAN relaxation, 6 runs (1 atom): from 2 s (18×18×18 k-mesh, 3 steps) to 6 s (23×23×23 k-mesh, 4 steps) on 4 vCPUs, summing to 25 s.", "r²SCAN relaxation (63 atoms, 48 k-points, 5 steps): 9.1 min on 16 vCPUs (AMD EPYC).", "r²SCAN single point with band energies, 2 runs (1 atom, 14×14×14 k-mesh, bands at 376 k-points): 2 s each on 4 vCPUs.", "The learned potential PET-MAD, first guess at the structure, which DFT may not use (1 atom): 12 s on 4 vCPUs (AMD EPYC).", "The learned potential PET-MAD, relaxations of the shaken end members, with the choice of their supercell (63 atoms): 60 s on 4 vCPUs (AMD EPYC).", "icet and the learned potential PET-MAD, search for a special quasirandom structure, and its relaxation to start DFT from (63 atoms): 56 s on 4 vCPUs (AMD EPYC).", "Together these used 4.2 vCPU-hours.", "Its runs, timed or not, include those on its pure end members."]}}